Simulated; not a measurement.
{"formula": "Rb2PuSi3O9", "space_group": "P6_3/m", "property": "magnetic ground state among collinear orders", "method": {"name": "r²SCAN+U (U = 1 eV on Pu)", "program": "dft", "known_error": "Our tests don't give its error for the magnetic order of a compound of Np or Pu, and it can choose the wrong order, or give one to a crystal that really has none."}, "notes": ["The moments are spins alone, and a site's is that within a sphere whose radius is about 0.4 of its atom's shortest bond.", "The values with spin–orbit coupling rest on a further run, with no atom moved and the spins started along c. All the others leave it out. A small change in an actinide's spin doesn't show that the coupling matters little.", "The moments on plutonium are the spins alone, without the orbital moment, which opposes the spin and is usually as large or larger. The real moments on plutonium, and their order, may be quite different, or they may vanish."], "caution": "Some of these results are doubtful; see the notes after them.", "structure": {"cell": {"a": 7.179, "c": 10.64}, "sites": [["Rb", "4f", "1/3", "2/3", 0.0578], ["Pu", "2b", 0, 0, 0], ["Si", "6h", 0.3944, 0.1327, 0.25], ["O", "6h", 0.4919, 0.3949, 0.25], ["O", "12i", 0.0287, 0.7626, 0.6219]], "relaxed_in": "r²SCAN+U (U = 1 eV on Pu)", "starting_structure": "a guess, made by putting other elements into another crystal's structure, and relaxing or resizing it with learned potentials"}, "values": {"magnetic_order": "ferromagnetic", "kind_of_order_is_decided_in_this_method": false, "net_moment_μB_per_formula_unit": 4.0, "magnetisation_T": 0.2, "site_moments_μB": {"Pu": 3.57}, "with_spin_orbit": {"sizes_of_spin_moments_μB": {"Pu": 3.4}, "net_spin_moment_μB_per_formula_unit": 3.84}, "without_it_on_the_same_k_points": {"sizes_of_spin_moments_μB": {"Pu": 3.57}, "net_spin_moment_μB_per_formula_unit": 4.0}, "list_of_orders": [{"order": "spins opposed in all of the Pu–Pu pairs at 5.32 Å and 2/3 at 7.18 Å", "energy_meV_per_magnetic_atom": -0.3}, {"order": "spins opposed in none of the Pu–Pu pairs at 5.32 Å and 2/3 at 7.18 Å", "energy_meV_per_magnetic_atom": -0.3}, {"order": "spins opposed in half of the Pu–Pu pairs at 5.32 Å and 2/3 at 7.18 Å", "energy_meV_per_magnetic_atom": -0.1}, {"order": "spins opposed in half of the Pu–Pu pairs at 5.32 Å and none at 7.18 Å", "energy_meV_per_magnetic_atom": -0.1}, {"order": "parallel spins", "energy_meV_per_magnetic_atom": 0}]}, "ground_state": {"method": "r²SCAN+U", "program": "dft", "energy_above_hull_meV_per_atom": 0}, "notes_on_the_results": {"notes": ["By their coarse meshes of k-points, the list's energies can be several meV off.", "The lowest orders that were compared lie within 1 meV per magnetic atom of each other, so in this method the crystal would order only below about 10 K, if at all, unless other pairs of spins couple more strongly.", "The magnetic order is undecided, since the lowest states are too close to rank with confidence. One of them has opposed spins and no net moment, and the values are for another.", "No state is clearly lower than this one, of those found from six collinear starts. The list's distances and energies, per Pu, are from rougher runs with fewer k-points, on the structure relaxed from parallel spins. With the full k-points, and relaxed only where that promised a gain, the best other state lies 0.1 meV per Pu lower. That is so slight that parallel spins are shown by convention. The gap depends on the order: in r²SCAN+U and on the same k-points, another state, with opposed spins and no net moment, has a gap that is 0.19 eV wider. The list leaves out further states, from 0.0 up.", "The electrons with a U may settle in several states, and this is the lowest that a search found in this cell."]}}